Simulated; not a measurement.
{"formula": "Mg6SeS5", "space_group": "C2/m", "property": "electronic permittivity and Born charges", "method": {"name": "HSE06 perturbation theory, with the ions held, on the structure from r²SCAN", "program": "dft", "known_error": "In our tests of HSE06 on 19 crystals without moments, the electronic permittivity was typically 2% from the measured one, and at worst 35% too low."}, "notes": ["The indices and the reflectance, at normal incidence, hold well below the gap and above the vibrations, and the polarisability is by Clausius and Mossotti's relation.", "Tensors have x along a and y in the plane of a and b, and a Born tensor is that of the atom at its site's listed position, with a row for each direction of the field. An element's sites are numbered in the structure's order.", "The structure's stability wasn't tested in HSE06.", "The remaining notes are on the crystal's structure and ground state.", "The gap in r²SCAN is typically 20 to 30% too narrow, by our tests."], "values": {"electronic_permittivity": 5.11, "refractive_index": 2.26, "principal_refractive_indices": [2.259, 2.26, 2.26], "birefringence": 0.0, "reflectance_below_the_gap": 0.149, "electronic_polarisability_Å3_per_formula_unit": 29.9, "electronic_permittivity_tensor": [[5.11, 0, 0], [0, 5.1, 0], [0, 0, 5.11]], "born_charges_e": [{"site": "Mg1", "mean": 2.34, "tensor": [[2.37, 0, -0.03], [0, 2.31, 0], [-0.03, 0, 2.35]]}, {"site": "Mg2", "mean": 2.34, "tensor": [[2.33, 0.01, 0.01], [0.03, 2.36, 0.03], [0.01, 0.03, 2.34]]}, {"site": "Se", "mean": -2.16, "tensor": [[-2.17, 0, 0], [0, -2.15, 0], [-0.01, 0, -2.15]]}, {"site": "S1", "mean": -2.37, "tensor": [[-2.36, 0, -0.02], [0, -2.35, 0], [-0.01, 0, -2.39]]}, {"site": "S2", "mean": -2.4, "tensor": [[-2.41, 0, 0], [0, -2.42, 0], [0, 0, -2.37]]}, {"site": "S3", "mean": -2.37, "tensor": [[-2.36, 0, 0.01], [0, -2.36, 0], [0.01, 0, -2.39]]}]}, "structure": {"cell": {"a": 6.431, "b": 11.138, "c": 6.429, "beta": 109.48}, "sites": [["Mg", "4i", 0.2569, 0, 0.7463], ["Mg", "8j", 0.245, 0.3293, 0.7474], ["Se", "2a", 0, 0, 0], ["S", "2d", 0, 0.5, 0.5], ["S", "4g", 0, 0.3336, 0], ["S", "4h", 0, 0.1667, 0.5]], "relaxed_in": "r²SCAN", "starting_structure": "a calculated one from the Alexandria database"}, "ground_state": {"method": "r²SCAN", "program": "dft", "energy_above_hull_meV_per_atom": 9, "magnetic_order": "none"}, "run_times": {"this_property": ["HSE06 single point (12 atoms, 18 k-points): 12 s on 16 vCPUs (AMD EPYC).", "HSE06 DFPT permittivity and Born charges with their ground state (12 atoms, 18 k-points, 144-point k-mesh for the field's response in a reduced basis, 2×2×2 k-mesh for the exact exchange in that response): 17 min on 16 vCPUs (Intel Xeon).", "Together these used 4.7 vCPU-hours."]}}